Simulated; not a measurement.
{"formula": "Cu2MoO4", "space_group": "Fddd", "property": "Seebeck coefficient against doping and temperature", "of": {"carriers": "electrons"}, "method": {"name": "Boltzmann equation at a constant relaxation time, on r²SCAN's bands with spin–orbit coupling", "program": "The DFT code and BoltzTraP2 26.3.1", "known_error": "In our only tests with gaps over 1 eV in r²SCAN, on three oxides and TiCoSb, whose gaps reach 2.2 eV, it fell short of all 14 measured coefficients, typically by a third."}, "notes": ["BoltzTraP2 interpolated the bands from 144 k-points that symmetry leaves distinct, and misses further points near the edges by about 1 meV.", "Each mass is that of one parabolic band with as many electrons and the same conductivity or Seebeck coefficient.", "The values without an axis are for grains of all orientations side by side.", "While one sign of carrier conducts, the coefficient depends on how the relaxation time changes with energy, and not on its length. The second set of values has scattering in proportion to the density of states, which in doped crystals missed measurements by more, nearly always falling short, and sometimes had the wrong sign.", "Doping only moves the Fermi level in the static crystal's bands, which is crude at 10²¹ per cm³. Phonon drag and polarons are left out, and whether the crystal can be so doped or so heated isn't calculated.", "The remaining notes are on the crystal's structure and ground state.", "r²SCAN binds monovalent Cu in oxides too weakly against divalent Cu and the metal, by about 0.1 eV for each Cu atom in our test against measurement. So it makes Cu₂O unstable against CuO and Cu, though the real one is stable.", "r²SCAN puts Cu's and Ag's filled d levels too high, so such a compound's gap is typically 0.8 to 1.5 eV too narrow, and can close."], "caution": "Some of these results are doubtful; see the notes after them.", "structure": {"origin_choice": 2, "cell": {"a": 8.917, "b": 9.26, "c": 9.949}, "sites": [["Cu", "16g", 0.125, 0.125, 0.4927], ["Mo", "8a", 0.125, 0.125, 0.125], ["O", "32h", -0.0133, 0.267, 0.4833]], "relaxed_in": "r²SCAN", "starting_structure": "a calculated one from the Open Quantum Materials Database"}, "values": {"net_doping_per_cm3": [1e+18, 1e+19, 1e+20, 1e+21], "seebeck_coefficient_microvolt_per_K": {"300 K": [-704, -506, -310, -130], "600 K": [-784, -586, -388, -195], "900 K": [-818, -624, -426, -230]}, "seebeck_coefficient_with_scattering_by_density_of_states_microvolt_per_K": {"300 K": [-652, -454, -261, -88], "600 K": [-736, -538, -340, -149], "900 K": [-760, -586, -389, -195]}, "seebeck_coefficient_by_axis_microvolt_per_K": {"a": {"300 K": [-704, -506, -310, -128], "600 K": [-782, -584, -386, -193], "900 K": [-818, -622, -424, -227]}, "b": {"300 K": [-704, -506, -310, -129], "600 K": [-783, -585, -387, -194], "900 K": [-819, -623, -425, -228]}, "c": {"300 K": [-702, -504, -312, -154], "600 K": [-814, -616, -418, -229], "900 K": [-809, -654, -457, -260]}}, "conductivity_over_relaxation_time_1e18_per_ohm_m_s": {"300 K": [0.0091, 0.091, 0.9, 8.2], "600 K": [0.0071, 0.071, 0.7, 6.5], "900 K": [0.0055, 0.054, 0.54, 5.1]}, "conductivity_over_relaxation_time_by_axis_1e18_per_ohm_m_s": {"a": {"300 K": [0.013, 0.13, 1.3, 11], "600 K": [0.0097, 0.097, 0.97, 8.9], "900 K": [0.0075, 0.074, 0.74, 6.9]}, "b": {"300 K": [0.014, 0.14, 1.3, 12], "600 K": [0.01, 0.1, 1.0, 9.5], "900 K": [0.008, 0.08, 0.79, 7.4]}, "c": {"300 K": [0.0012, 0.012, 0.11, 1.0], "600 K": [0.001, 0.01, 0.1, 0.99], "900 K": [0.00093, 0.0091, 0.091, 0.89]}}, "undoped_seebeck_coefficient_microvolt_per_K": {"900 K": 354}, "undoped_seebeck_coefficient_with_scattering_by_density_of_states_microvolt_per_K": {"900 K": 786}, "undoped_seebeck_coefficient_by_axis_microvolt_per_K": {"a": {"900 K": 70}, "b": {"900 K": 20}, "c": {"900 K": 895}}, "undoped_conductivity_over_relaxation_time_1e18_per_ohm_m_s": {"900 K": 0.00057}, "undoped_conductivity_over_relaxation_time_by_axis_1e18_per_ohm_m_s": {"a": {"900 K": 0.00054}, "b": {"900 K": 0.00055}, "c": {"900 K": 0.00063}}, "undoped_carriers_of_each_sign_per_cm3": {"900 K": 3.2e+16}, "fermi_level_above_the_conduction_band_bottom_eV": {"300 K": [-0.15, -0.09, -0.03, 0.05], "600 K": [-0.36, -0.24, -0.12, 0.01], "900 K": [-0.59, -0.41, -0.23, -0.04]}, "conductivity_mass_in_electron_masses": {"300 K": [3.1, 3.1, 3.1, 3.4], "600 K": [4.0, 4.0, 4.0, 4.4], "900 K": [5.2, 5.2, 5.2, 5.6]}, "seebeck_mass_in_electron_masses": {"300 K": [5.1, 5.1, 5.1, 5.0], "600 K": [4.8, 4.8, 4.7, 4.6], "900 K": [4.3, 4.3, 4.3, 4.1]}, "highest_power_factor_over_relaxation_time_1e10_W_per_m_K2_s": {"300 K": 14, "600 K": 25, "900 K": 27}, "doping_at_that_power_factor_per_cm3": {"300 K": 7e+20, "600 K": 1e+21, "900 K": 1e+21}, "seebeck_coefficient_at_that_power_factor_microvolt_per_K": {"300 K": -157, "600 K": -195, "900 K": -230}, "gap_of_these_bands_eV": 1.58}, "ground_state": {"method": "r²SCAN", "program": "dft", "energy_above_hull_meV_per_atom": 52, "magnetic_order": "none"}, "notes_on_the_results": {"notes": ["The bands have a gap of 1.58 eV, against a gap of 1.59 eV without spin–orbit coupling.", "Within 0.3 eV of their bottom, the conduction bands have minima at a point near k = (0, 0, 0.69) (2 valleys), at the zone-boundary point k = (0, 0, 1) (one valley, 0.02 eV higher), at a point near k = (0, 1, 0.45) (one valley, 0.14 eV higher) and at the zone-boundary point k = (0, 1, 0) (one valley, 0.16 eV higher). Here k is in the reciprocal axes of the conventional cell. Valleys with a barrier of under 15 meV between them count as one.", "At 900 K and light doping, the undoped crystal's own electrons and holes shrink the second set's values, which then hang on the gap.", "The undoped values hang on the gap, and the coefficient above all on the assumption that electrons and holes have the same relaxation time. At 900 K they hold only for a perfect crystal, since a real one's defects can outnumber so few carriers. At 900 K the coefficient can be tens of μV/K off, since the sums count no state over 18 kT from the Fermi level. At 300 and 600 K the gap is too wide for the sums to give them.", "The highest power factor is sought among the dopings of 10¹⁷ to 10²¹ per cm³ that give the coefficient the carriers' own sign, and leave the Fermi level within 0.5 eV of the gap. At 600 and 900 K it is still rising at one of those limits.", "The remaining notes are on the crystal's structure and ground state.", "The crystal's relaxation moved far from the starting structure."]}, "run_times": {"this_property": ["r²SCAN+SOC single point with band energies, 2 runs (14 atoms, 4×4×4 k-mesh): 19 s (bands at 46 k-points) and 39 s (bands at 130 k-points) on 16 vCPUs (AMD EPYC).", "BoltzTraP2, band interpolation and Boltzmann transport (14 atoms, 16 bands, 144 irreducible k-points): 7 s on 4 vCPUs (Intel Xeon).", "BoltzTraP2, band interpolation and search for valleys (14 atoms, 16 bands, 144 irreducible k-points): 2 s on 4 vCPUs (Intel Xeon).", "Together these used 16 vCPU-minutes."]}}